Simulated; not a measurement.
{"formula": "RaVN2", "space_group": "Cmce", "property": "relaxed structure and formation energy", "method": {"name": "r²SCAN", "program": "dft", "known_error": "On compounds other than oxides and halides in our tests, it missed measured formation enthalpies by 0.06 eV per atom and volumes by 1.6% on average."}, "notes": ["DFT took every step of the relaxation. No distortion of lower symmetry was looked for, except any that an order of spins or orbitals brings, so the crystal may be unstable against one.", "The values with spin–orbit coupling rest on a further run, with no atom moved. All the others leave it out.", "The hull is built from a list of measured and predicted phases of these elements, in the same method. Most of those were relaxed by a learned potential and then loosely by DFT, which in a few left the potential's cell as it was.", "In our tests the cohesive energies of 22 transition metals missed by 0.4 eV per atom on average, and a compound carries its elements' errors in proportion.", "A label such as N1 counts that element's sites, in the structure's order.", "The formation energy is relative to bcc Ra, bcc V and N₂ molecules.", "Our list of phases has no other structure of this formula, so none was compared.", "Nearly all the compounds of Ra from which the hull is built are copies of like elements' compounds, so a missing competing phase is likelier than usual.", "Radium has no stable isotope, so this crystal is radioactive."], "caution": "Some of these results are doubtful; see the notes after them.", "structure": {"cell": {"a": 5.883, "b": 12.018, "c": 7.91}, "sites": [["Ra", "8f", 0, 0.1669, 0.0693], ["V", "8f", 0, 0.0516, 0.641], ["N", "8e", 0.25, 0.3933, 0.25], ["N", "8f", 0, 0.1032, 0.4176]], "relaxed_in": "r²SCAN", "before_relaxation": {"source": "a guess, made by putting other elements into another crystal's structure, with its cell estimated from like compounds, by learned potentials and a fit to DFT's volumes", "space_group": "Cmce", "cell": {"a": 6.069, "b": 11.933, "c": 8.237}, "sites": [["Ra", "8f", 0, 0.1685, 0.0691], ["V", "8f", 0, 0.0552, 0.6416], ["N", "8e", 0.25, 0.3834, 0.25], ["N", "8f", 0, 0.103, 0.4106]]}}, "values": {"formation_energy_eV_per_atom": -1.187, "energy_above_hull_meV_per_atom": 13, "cohesive_energy_eV_per_atom": 5.12, "band_gap_eV": 0.17, "gap_is_direct": false, "least_direct_gap_eV": 0.37, "density_g_per_cm3": 7.25, "volume_Å3_per_atom": 17.47, "magnetic_order": "none", "list_of_orders": [{"order": "parallel spins (0.7 μB on V)", "energy_meV_per_magnetic_atom": 0}, {"order": "spins opposed in none of the V–V pairs at 3.48 Å and half at 5.99 Å (0.7 μB on V)", "energy_meV_per_magnetic_atom": 1.3}, {"order": "spins opposed in half of the V–V pairs at 3.48 Å and 3/4 at 5.99 Å (0.6 μB on V)", "energy_meV_per_magnetic_atom": 26}, {"order": "spins opposed in 3/4 of the V–V pairs at 5.99 Å (0.6 μB on only half of the V)", "energy_meV_per_magnetic_atom": 26}], "formation_energy_with_spin_orbit_eV_per_atom": -1.188, "band_gap_with_spin_orbit_eV": 0.18, "least_direct_gap_with_spin_orbit_eV": 0.38, "dimensions_of_bonding": 3, "is_polar": false, "nearest_neighbours_Å": {"V–N": 1.83, "Ra–N": 2.86}, "neighbours": {"Ra": "8 N (6 at 2.86 to 3.04 and 2 at 3.41 Å) [2 more N at 3.88 Å]", "V": "4 N (2 at 1.83, 1 at 1.87 and 1 at 1.92 Å) and 1 V at 2.55 Å [VN₄ tetrahedron, angles 95 to 118°]", "N1": "2 V at 1.83 Å (138° apart) and 4 Ra (2 at 3.01 and 2 at 3.41 Å)", "N2": "2 V at 1.87 and 1.92 Å (85° apart) and 4 Ra (1 at 2.86, 1 at 3.01 and 2 at 3.04 Å)"}, "shortest_distances_of_other_pairs_Å": {"Ra–V": 3.43, "Ra–Ra": 3.72}, "lowest_mixture_of_other_formulas": [{"formula": "Ra2VN3", "space_group": "Cmce", "share_of_atoms": 0.75, "formation_energy_eV_per_atom": -1.149, "structure_is_by_analogy": true}, {"formula": "VN", "space_group": "P-6m2", "share_of_atoms": 0.25, "formation_energy_eV_per_atom": -1.355, "structure_is_from": "the Materials Project"}], "energy_above_that_mixture_meV_per_atom": 13}, "notes_on_the_results": {"notes": ["With a gap as narrow as this crystal's, r²SCAN can put the wrong valley lowest, as it does in Ge.", "Through its 8 N, Ra shares faces with 6 Ra and 1 V, edges with 3 V, and corners with 4 Ra and 7 V. Through its 4 N, V shares a face with 1 Ra, edges with 3 Ra and 1 V, and corners with 7 Ra and 2 V (V–N–V 138°).", "The relaxed crystal is itself among the listed phases, one built by analogy with a form of BaVN₂.", "This is the lowest state found from 13 collinear starts. The list's distances and energies, per V, are from rougher runs with fewer k-points, on the structure relaxed from parallel spins. With the two compared states relaxed and with the full k-points, this state lies 11.4 meV per V below parallel spins. The list leaves out further states, from +27 up.", "The band gap is indirect, from Γ to a point near k = (0.33, 0, 0.07). The least direct gap lies at a point near k = (0.26, 0.01, 0.01). Here k is in the reciprocal axes of the conventional cell.", "In r²SCAN, a gap as narrow as this crystal's is often half the real one, or less."]}, "run_times": {"relaxation_and_ground_state": ["r²SCAN single point, 4 runs (16 atoms): from 31 s (48 k-points) to 89 s (45 k-points, spin-polarised) on 4 vCPUs (Intel Xeon), summing to 3.4 min.", "r²SCAN single point, 15 runs (spin-polarised): from 30 s (16 atoms, 160 k-points, light settings) to 13 min (32 atoms, 80 k-points, light settings) on 16 vCPUs (Intel Xeon), summing to 46 min.", "r²SCAN relaxation, 6 runs: from 76 s (16 atoms, 160 k-points, 8 steps) to 16 min (32 atoms, 72 k-points, spin-polarised, 9 steps) on 16 vCPUs, summing to 42 min.", "r²SCAN single point with band energies (16 atoms, 96 k-points, bands at 107 k-points): 13 s on 16 vCPUs (AMD EPYC).", "r²SCAN single point with band energies, 2 runs (16 atoms, 96 k-points): 45 s (bands at 26 k-points) and 53 s (bands at 15 k-points) on 4 vCPUs (Intel Xeon).", "r²SCAN+SOC single point with band energies (16 atoms, 48 k-points, bands at 14 k-points): 99 s on 16 vCPUs (Intel Xeon).", "Together these used 24 vCPU-hours."]}}